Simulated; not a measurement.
{"formula": "BaAgSeF", "space_group": "P4/nmm", "property": "band gap under pressure", "method": {"name": "r²SCAN, from cells of slightly less and more volume with the shape and atoms relaxed, at 0 K", "program": "dft", "known_error": "In our tests of r²SCAN on nine mostly stiff crystals without moments, the gap's dE/d ln V was on average 1.0 eV from the measured one and its dE/dP 7 meV per GPa, though a soft crystal's error per GPa can be many times that."}, "notes": ["The remaining notes are on the crystal's structure and ground state.", "r²SCAN puts Cu's and Ag's filled d levels too high, so such a compound's gap is typically 0.6 to 1.1 eV too narrow, and can close."], "structure": {"origin_choice": 2, "cell": {"a": 4.354, "c": 9.489}, "sites": [["Ag", "2a", 0.75, 0.25, 0], ["Ba", "2c", 0.25, 0.25, 0.3411], ["Se", "2c", 0.25, 0.25, 0.8185], ["F", "2b", 0.75, 0.25, 0.5]], "relaxed_in": "r²SCAN", "starting_structure": "a calculated one from the Materials Project"}, "values": {"gap_slope_with_pressure_meV_per_GPa": 51.5, "gap_slope_with_log_volume_eV": -2.68, "least_direct_gap_slope_with_log_volume_eV": -2.68, "hydrostatic_bulk_modulus_GPa": 52.0}, "ground_state": {"method": "r²SCAN", "program": "dft", "energy_above_hull_meV_per_atom": 0, "band_gap_eV": 1.75, "magnetic_order": "none"}, "notes_on_the_results": {"notes": ["With 2% less and more volume (steps of 0.02 in ln V), and the shape and atoms relaxed, the pressure changes by +1.09 and −0.99 GPa, which is a bulk modulus of 52.0 GPa. Each 1% of volume changes a by 0.24% and c by 0.52%.", "The r²SCAN gap changes by +54 meV when squeezed and by −54 meV when stretched, so dE/d ln V is −2.68 eV and dE/dP is 51.5 meV per GPa.", "The gap stays direct, so the least direct gap has nearly the same slope."]}, "run_times": {"this_property": ["r²SCAN relaxation in a fixed cell, 7 runs (8 atoms, 216 k-points): from 12 s (1 step) to 20 s (2 steps) on 4 vCPUs (AMD EPYC), summing to 1.9 min.", "r²SCAN single point with band energies, 3 runs (8 atoms, 64 k-points, bands at 30 k-points): 8 to 12 s each on 4 vCPUs (AMD EPYC), summing to 31 s.", "Together these used 9.7 vCPU-minutes."]}}